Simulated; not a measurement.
{"material": "Ta₃Sn on AlN(000-1)", "family": "contacts to nitride semiconductors", "design": {"semiconductor": "AlN", "face": "(000-1)", "contact": "Ta3Sn"}, "name": "Ta₃Sn on AlN(000-1)", "semiconductor": "AlN", "semiconductor_face": "(000-1)", "contact": "Ta3Sn", "contact_structure": "relaxed from COD 4123983", "contact_space_group": "Pm-3n", "spin": "none, so any magnetic order is left out", "terminating_element": null, "segregated_element": null, "method": "Periodic cells of alternating semiconductor and contact, each with two interfaces and its own orientation of the contact, which takes the strain. The learned potential PET-MAD chose each cell's endings and arrangement. Our DFT code then relaxed all but the semiconductor's middle in r²SCAN (PAW, 480 eV). A barrier joins r²SCAN's Fermi level to the bulk's HSE06 band edges through the electrostatic potential in that middle, with spin–orbit coupling in the valence edge. It is the named face's, and the interface energy is the mean of that face's and the opposite one's. The interface energy is against the bulk semiconductor and the strained contact, whose strain energy is the learned potential's, at the chemical potentials given, which are in the middle of any range that is left free, and against the pure element for any added atoms. That with no reservoir has each cell at the potentials that favour it least, of those that the two crystals allow. A relaxation has settled once its forces are under 0.12 eV/Å and the next step promises under 0.03 eV, or once they are under 0.35 eV/Å and two steps have gained under 0.03 eV.", "check_against_measurements": {"summary": "This method failed its comparison with measurements on such contacts. Against published electron barriers of 13 contacts on GaN and AlN, it was 1.16 eV off (root mean square), though studies of n-type and p-type layers differ by more than that among themselves. Within one study, the difference between two contacts was 1.00 eV off, which is worse than the 0.42 eV of predicting none. AlGaN₂, BN, most compounds and interface energies are unchecked. That comparison came before the search was made to favour stoichiometric faces, and a rerun of most of its cases was still worse than predicting none. The calculated gaps of GaN and AlN are 3.15 and 5.61 eV, against a measured 3.43 (Liu et al., MRS Proceedings) and 6.02 (Physical Review B 82, 075208, 2010). So these values are this method's, and aren't known to be a real contact's.", "properties": {}}, "notes": ["with one cell, the barrier is that of the arrangement found, and another search could give a different one", "on this polar face the barrier is rough, as the potential's slope in the semiconductor's middle is followed in a straight line to the face", "every interface is clean and at 0 K; the search lets the outer 3 to 4 Å of each crystal mix, which for a reactive metal can take up most or all of the contact, as that may be only 11 Å thick", "the search is short and can miss the lowest arrangement, and the barriers have no image lowering or band bending", "the k-mesh is shifted to leave out the zone's centre, so states at a band's very edge aren't sampled; a negative barrier means that the Fermi level lies in the band, and its size is rough", "VASP supplied the band edges' small steps from the k-mesh to the true extrema, and the spin–orbit shift", "in choosing the cells, any more or less N than a stoichiometric face has was priced at whichever end of the semiconductor's range of chemical potentials favours it least", "the search could add or remove outer atoms, so the element that meets the contact needn't be the one that usually ends this face"], "electron_barrier_eV": 2.67, "hole_barrier_eV": 2.94, "hse06_band_gap_eV": 5.61, "interface_energy_J_per_m2": 2.19, "interface_energy_with_no_reservoir_J_per_m2": 2.19, "values_are": "means over the cells", "cells_without_a_result": 0, "barrier_standard_error_eV": 0.27, "barrier_standard_error_is": "from the 0.27 eV by which such a contact's cells usually scatter", "chemical_potentials_against_the_elements_eV": {"Al": -1.63, "N": -1.63, "Ta": -0.08, "Sn": -0.23}, "cells": [{"contact_face": "(210)", "contact_strains_percent": [5.0, 1.6], "area_angstrom2": 66.8, "formula": "Al72N72Sn12Ta36", "electron_barrier_eV": 2.67, "hole_barrier_eV": 2.94, "interface_energy_J_per_m2": 2.19, "rough_electron_barrier_at_the_opposite_face_eV": 2.43, "k_mesh": [6, 2, 1], "largest_force_eV_per_angstrom": 0.09, "relaxation_settled": true, "thickest_mixed_layer_angstrom": 0.0, "contact_atoms": 48, "contact_atoms_over_3.6_angstrom_from_the_semiconductors": 32, "structure_from_the_learned_potential": {"lattice_angstrom": [[4.659, 2.69, 0.0], [-6.212, 10.759, 0.0], [1.565, -1.967, 36.687]], "species": ["Ta", "Sn", "Ta", "Ta", "Ta", "Ta", "Sn", "Ta", "Ta", "Sn", "Al", "Al", "Al", "Al", "Al", "Al", "Al", "Al", "N", "N", "N", "N", "N", "N", "N", "N", "Al", "Al", "Al", "Al", "Al", "Al", "Al", "Al", "N", "N", "N", "N", "N", "N", "N", "N", "Al", "Al", "Al", "Al", "Al", "Al", "Al", "Al", "N", "N", "N", "N", "N", "N", "N", "N", "Al", "Al", "Al", "Al", "Al", "Al", "Al", "Al", "N", "N", "N", "N", "N", "N", "N", "N", "Al", "Al", "Al", "Al", "Al", "Al", "Al", "Al", "N", "N", "N", "N", "N", "N", "N", "N", "Al", "Al", "Al", "Al", "Al", "Al", "Al", "Al", "N", "N", "N", "N", "N", "N", "N", "N", "Al", "Al", "Al", "Al", "Al", "Al", "Al", "Al", "N", "N", "N", "N", "N", "N", "N", "N", "Al", "Al", "Al", "Al", "Al", "Al", "Al", "Al", "N", "N", "N", "N", "N", "N", "N", "N", "Al", "Al", "Al", "Al", "Al", "Al", "Al", "Al", "N", "N", "N", "N", "N", "N", "N", "N", "Ta", "Ta", "Ta", "Ta", "Sn", "Ta", "Ta", "Sn", "Ta", "Ta", "Ta", "Ta", "Sn", "Ta", "Ta", "Sn", "Ta", "Ta", "Ta", "Sn", "Ta", "Ta", "Ta", "Sn", "Ta", "Ta", "Ta", "Sn", "Ta", "Ta", "Ta", "Sn", "Ta", "Ta", "Ta", "Sn", "Ta", "Ta"], "cartesian_positions_angstrom": [[0.684, 2.652, -14.893], [-1.828, 7.042, -13.962], [-4.358, 11.288, -13.402], [-1.685, 4.294, -13.113], [0.658, 5.704, -13.101], [3.337, 3.716, -12.869], [-1.514, 11.713, -12.783], [0.022, 9.094, -12.755], [-3.111, 9.076, -12.451], [0.677, 2.962, -12.207], [1.573, 7.971, -10.425], [-1.519, 8.021, -10.378], [-0.031, 10.729, -10.321], [-3.143, 10.852, -10.299], [0.041, 0.053, -10.283], [3.078, 5.395, -10.291], [-0.076, 5.329, -10.278], [1.559, 2.716, -9.704], [-3.103, 8.99, -9.834], [0.024, 8.927, -9.774], [-1.554, 11.688, -9.677], [-1.603, 6.261, -9.697], [1.506, 6.221, -9.666], [3.166, 3.622, -9.599], [-4.656, 11.64, -9.546], [-0.074, 3.594, -9.51], [-3.092, 8.962, -7.826], [0.015, 8.948, -7.813], [-1.545, 11.652, -7.758], [-1.576, 6.276, -7.781], [1.525, 6.274, -7.75], [3.167, 3.627, -7.66], [-4.645, 11.599, -7.651], [-0.065, 3.63, -7.633], [-4.638, 8.06, -7.243], [-1.552, 8.079, -7.237], [1.562, 2.697, -7.234], [-3.074, 10.728, -7.178], [1.544, 8.066, -7.191], [-1.546, 13.426, -7.124], [-0.026, 5.415, -7.139], [3.071, 5.391, -7.11], [-4.646, 8.06, -5.295], [-3.085, 10.739, -5.26], [1.547, 8.076, -5.276], [-1.553, 8.072, -5.296], [3.088, 5.389, -5.222], [-0.01, 5.404, -5.245], [0.005, -0.017, -5.229], [1.557, 2.692, -5.261], [-1.54, 11.64, -4.689], [1.566, 0.897, -4.704], [-0.007, 8.966, -4.703], [-3.105, 8.955, -4.696], [1.544, 6.289, -4.672], [-1.566, 6.287, -4.689], [3.105, 3.582, -4.687], [0.005, 3.59, -4.698], [-1.553, 11.656, -2.781], [1.553, 0.897, -2.781], [0.0, 8.966, -2.781], [-3.106, 8.966, -2.781], [1.553, 6.276, -2.781], [-1.553, 6.276, -2.781], [3.106, 3.586, -2.781], [0.0, 3.586, -2.781], [-4.659, 8.069, -2.193], [-3.106, 10.759, -2.193], [1.553, 8.069, -2.193], [-1.553, 8.069, -2.193], [3.106, 5.38, -2.193], [0.0, 5.38, -2.193], [0.0, 0.0, -2.193], [1.553, 2.69, -2.193], [-4.659, 8.069, -0.294], [-3.106, 10.759, -0.294], [1.553, 8.069, -0.294], [-1.553, 8.069, -0.294], [3.106, 5.38, -0.294], [0.0, 5.38, -0.294], [0.0, 0.0, -0.294], [1.553, 2.69, -0.294], [-1.553, 11.656, 0.294], [1.553, 0.897, 0.294], [0.0, 8.966, 0.294], [-3.106, 8.966, 0.294], [1.553, 6.276, 0.294], [-1.553, 6.276, 0.294], [3.106, 3.586, 0.294], [0.0, 3.586, 0.294], [-1.553, 11.656, 2.193], [1.553, 0.897, 2.193], [0.0, 8.966, 2.193], [-3.106, 8.966, 2.193], [1.553, 6.276, 2.193], [-1.553, 6.276, 2.193], [3.106, 3.586, 2.193], [0.0, 3.586, 2.193], [-4.659, 8.069, 2.781], [-3.106, 10.759, 2.781], [1.553, 8.069, 2.781], [-1.553, 8.069, 2.781], [3.106, 5.38, 2.781], [0.0, 5.38, 2.781], [0.0, 0.0, 2.781], [1.553, 2.69, 2.781], [-4.653, 8.07, 4.672], [-3.107, 10.76, 4.67], [1.556, 8.063, 4.678], [-1.546, 8.067, 4.675], [3.101, 5.383, 4.678], [0.002, 5.377, 4.671], [-0.0, 0.004, 4.666], [1.547, 2.691, 4.678], [-1.551, 11.66, 5.257], [1.549, 0.897, 5.277], [0.009, 8.963, 5.28], [-3.097, 8.965, 5.273], [1.545, 6.271, 5.307], [-1.546, 6.267, 5.283], [3.103, 3.59, 5.272], [-0.01, 3.592, 5.295], [-1.556, 11.669, 7.132], [3.099, 3.584, 7.153], [-1.534, 6.26, 7.167], [-4.67, 11.654, 7.166], [0.017, 8.966, 7.165], [-3.092, 8.973, 7.158], [-0.013, 3.596, 7.188], [1.538, 6.267, 7.206], [1.544, 2.701, 7.751], [-4.662, 8.084, 7.735], [-1.536, 8.049, 7.756], [-3.094, 10.773, 7.745], [3.096, 5.369, 7.806], [4.637, 2.687, 7.773], [-3.08, 5.379, 7.797], [-0.009, 5.37, 7.88], [1.538, 2.616, 9.615], [-4.66, 8.1, 9.597], [-1.501, 8.05, 9.623], [3.08, 5.336, 9.674], [-3.13, 10.836, 9.622], [-3.066, 5.418, 9.675], [0.014, 0.021, 9.667], [-0.014, 5.348, 9.811], [-3.067, 8.992, 10.119], [0.029, 9.003, 10.154], [1.534, 0.888, 10.204], [3.065, 3.534, 10.312], [1.553, 6.305, 10.303], [-0.008, 3.498, 10.322], [-1.542, 11.673, 10.308], [-1.539, 6.302, 10.448], [-2.93, 9.104, 12.122], [-0.008, 2.781, 12.304], [1.95, 6.33, 12.31], [2.642, 3.628, 12.346], [0.115, 9.113, 12.343], [-1.172, 11.745, 12.377], [-1.602, 6.742, 12.6], [-4.02, 11.435, 13.399], [-0.038, 4.975, 14.01], [-1.936, 13.287, 14.518], [1.293, 7.796, 14.55], [-3.855, 8.422, 14.624], [2.938, 5.24, 14.8], [-1.583, 9.867, 14.632], [1.205, 2.831, 15.179], [-1.395, 7.036, 15.693], [-3.918, 11.414, 16.356], [0.582, 8.993, 16.846], [0.988, 5.66, 16.96], [-0.975, 11.663, 16.879], [-1.338, 4.342, 16.985], [3.745, 3.538, 16.948], [-2.67, 9.216, 17.392], [1.05, 2.835, 18.085], [-1.454, 7.154, 18.661], [2.986, 4.866, 19.176], [-2.753, 12.08, 19.158], [1.466, 7.476, 19.27], [-5.065, 10.748, 19.15], [-0.033, 10.07, 19.221], [-0.224, 5.036, 19.763], [-2.674, 9.271, 20.328], [0.989, 2.96, 21.023], [-0.738, 11.292, 21.537], [-0.33, 7.847, 21.626], [3.976, 3.141, 21.372], [-2.667, 6.537, 21.631], [2.404, 5.87, 21.631]]}, "structure_relaxed_in_r2scan": {"lattice_angstrom": [[4.659, 2.69, 0.0], [-6.212, 10.759, 0.0], [1.563, -1.835, 36.74]], "species": ["Ta", "Sn", "Ta", "Ta", "Ta", "Ta", "Sn", "Ta", "Ta", "Sn", "Al", "Al", "Al", "Al", "Al", "Al", "Al", "Al", "N", "N", "N", "N", "N", "N", "N", "N", "Al", "Al", "Al", "Al", "Al", "Al", "Al", "Al", "N", "N", "N", "N", "N", "N", "N", "N", "Al", "Al", "Al", "Al", "Al", "Al", "Al", "Al", "N", "N", "N", "N", "N", "N", "N", "N", "Al", "Al", "Al", "Al", "Al", "Al", "Al", "Al", "N", "N", "N", "N", "N", "N", "N", "N", "Al", "Al", "Al", "Al", "Al", "Al", "Al", "Al", "N", "N", "N", "N", "N", "N", "N", "N", "Al", "Al", "Al", "Al", "Al", "Al", "Al", "Al", "N", "N", "N", "N", "N", "N", "N", "N", "Al", "Al", "Al", "Al", "Al", "Al", "Al", "Al", "N", "N", "N", "N", "N", "N", "N", "N", "Al", "Al", "Al", "Al", "Al", "Al", "Al", "Al", "N", "N", "N", "N", "N", "N", "N", "N", "Al", "Al", "Al", "Al", "Al", "Al", "Al", "Al", "N", "N", "N", "N", "N", "N", "N", "N", "Ta", "Ta", "Ta", "Ta", "Sn", "Ta", "Ta", "Sn", "Ta", "Ta", "Ta", "Ta", "Sn", "Ta", "Ta", "Sn", "Ta", "Ta", "Ta", "Sn", "Ta", "Ta", "Ta", "Sn", "Ta", "Ta", "Ta", "Sn", "Ta", "Ta", "Ta", "Sn", "Ta", "Ta", "Ta", "Sn", "Ta", "Ta"], "cartesian_positions_angstrom": [[0.754, 2.563, -14.964], [-1.809, 6.988, -14.068], [-4.293, 11.153, -13.534], [-1.664, 4.184, -13.106], [0.656, 5.544, -13.169], [3.257, 3.724, -12.97], [-1.468, 11.625, -12.941], [0.042, 9.064, -12.843], [-3.074, 8.965, -12.434], [0.703, 2.769, -12.286], [1.565, 7.999, -10.411], [-1.498, 8.017, -10.381], [-0.04, 10.688, -10.339], [-3.136, 10.853, -10.332], [0.031, 0.061, -10.289], [3.09, 5.391, -10.272], [-0.073, 5.346, -10.34], [1.564, 2.732, -9.864], [-3.113, 8.988, -9.854], [0.017, 8.922, -9.697], [-1.551, 11.687, -9.704], [-1.595, 6.269, -9.693], [1.516, 6.232, -9.664], [3.156, 3.615, -9.574], [-4.646, 11.656, -9.578], [-0.052, 3.607, -9.534], [-3.095, 8.964, -7.857], [0.012, 8.946, -7.801], [-1.546, 11.656, -7.794], [-1.571, 6.274, -7.802], [1.53, 6.271, -7.77], [3.145, 3.614, -7.68], [-4.649, 11.624, -7.696], [-0.045, 3.619, -7.673], [-4.641, 8.071, -7.232], [-1.563, 8.078, -7.217], [1.557, 2.694, -7.175], [-3.082, 10.735, -7.188], [1.55, 8.064, -7.175], [-1.543, 13.429, -7.134], [-0.022, 5.408, -7.137], [3.08, 5.39, -7.112], [-4.648, 8.065, -5.304], [-3.091, 10.741, -5.278], [1.55, 8.072, -5.279], [-1.558, 8.072, -5.3], [3.093, 5.389, -5.235], [-0.01, 5.399, -5.255], [0.006, -0.015, -5.246], [1.555, 2.69, -5.26], [-1.544, 11.641, -4.685], [1.564, 0.892, -4.688], [-0.006, 8.968, -4.697], [-3.107, 8.959, -4.688], [1.545, 6.285, -4.664], [-1.563, 6.287, -4.679], [3.109, 3.584, -4.676], [0.004, 3.59, -4.679], [-1.553, 11.656, -2.781], [1.553, 0.897, -2.781], [0.0, 8.966, -2.781], [-3.106, 8.966, -2.781], [1.553, 6.276, -2.781], [-1.553, 6.276, -2.781], [3.106, 3.586, -2.781], [0.0, 3.586, -2.781], [-4.659, 8.069, -2.193], [-3.106, 10.759, -2.193], [1.553, 8.069, -2.193], [-1.553, 8.069, -2.193], [3.106, 5.38, -2.193], [0.0, 5.38, -2.193], [0.0, 0.0, -2.193], [1.553, 2.69, -2.193], [-4.659, 8.069, -0.294], [-3.106, 10.759, -0.294], [1.553, 8.069, -0.294], [-1.553, 8.069, -0.294], [3.106, 5.38, -0.294], [0.0, 5.38, -0.294], [0.0, 0.0, -0.294], [1.553, 2.69, -0.294], [-1.553, 11.656, 0.294], [1.553, 0.897, 0.294], [0.0, 8.966, 0.294], [-3.106, 8.966, 0.294], [1.553, 6.276, 0.294], [-1.553, 6.276, 0.294], [3.106, 3.586, 0.294], [0.0, 3.586, 0.294], [-1.553, 11.656, 2.193], [1.553, 0.897, 2.193], [0.0, 8.966, 2.193], [-3.106, 8.966, 2.193], [1.553, 6.276, 2.193], [-1.553, 6.276, 2.193], [3.106, 3.586, 2.193], [0.0, 3.586, 2.193], [-4.659, 8.069, 2.781], [-3.106, 10.759, 2.781], [1.553, 8.069, 2.781], [-1.553, 8.069, 2.781], [3.106, 5.38, 2.781], [0.0, 5.38, 2.781], [0.0, 0.0, 2.781], [1.553, 2.69, 2.781], [-4.653, 8.068, 4.683], [-3.108, 10.758, 4.682], [1.556, 8.063, 4.687], [-1.546, 8.069, 4.687], [3.1, 5.384, 4.683], [0.001, 5.377, 4.676], [-0.001, 0.002, 4.674], [1.546, 2.689, 4.685], [-1.552, 11.659, 5.246], [1.547, 0.897, 5.27], [0.01, 8.963, 5.276], [-3.099, 8.964, 5.269], [1.544, 6.268, 5.294], [-1.544, 6.267, 5.269], [3.102, 3.591, 5.256], [-0.009, 3.592, 5.282], [-1.557, 11.661, 7.135], [3.099, 3.582, 7.144], [-1.53, 6.258, 7.165], [-4.674, 11.652, 7.18], [0.015, 8.965, 7.184], [-3.093, 8.966, 7.176], [-0.015, 3.6, 7.185], [1.539, 6.267, 7.206], [1.543, 2.708, 7.723], [-4.668, 8.083, 7.723], [-1.538, 8.039, 7.737], [-3.098, 10.772, 7.724], [3.099, 5.364, 7.774], [4.629, 2.681, 7.747], [-3.073, 5.376, 7.769], [-0.005, 5.372, 7.856], [1.538, 2.633, 9.602], [-4.668, 8.09, 9.621], [-1.496, 8.03, 9.63], [3.083, 5.327, 9.656], [-3.132, 10.842, 9.621], [-3.062, 5.419, 9.668], [-0.012, 0.011, 9.661], [-0.015, 5.352, 9.819], [-3.059, 8.992, 10.066], [0.028, 8.978, 10.087], [1.508, 0.896, 10.124], [3.053, 3.54, 10.291], [1.566, 6.305, 10.269], [-0.011, 3.493, 10.29], [-1.555, 11.671, 10.288], [-1.541, 6.292, 10.431], [-2.96, 9.085, 12.064], [0.054, 2.714, 12.248], [2.026, 6.355, 12.268], [2.647, 3.601, 12.356], [0.159, 9.26, 12.325], [-1.04, 11.854, 12.358], [-1.581, 6.835, 12.643], [-3.905, 11.457, 13.469], [0.027, 5.003, 13.935], [-1.833, 13.356, 14.511], [1.416, 7.855, 14.469], [-3.757, 8.514, 14.676], [2.997, 5.271, 14.73], [-1.497, 9.972, 14.646], [1.26, 2.879, 15.154], [-1.296, 7.078, 15.674], [-3.834, 11.478, 16.404], [0.649, 9.039, 16.8], [1.06, 5.691, 16.922], [-0.907, 11.732, 16.892], [-1.276, 4.372, 16.964], [3.785, 3.595, 16.938], [-2.6, 9.276, 17.346], [1.096, 2.89, 18.061], [-1.397, 7.208, 18.641], [3.034, 4.926, 19.16], [-2.721, 12.154, 19.129], [1.541, 7.524, 19.224], [-5.031, 10.835, 19.133], [0.037, 10.114, 19.182], [-0.142, 5.1, 19.704], [-2.624, 9.339, 20.28], [1.023, 3.0, 20.996], [-0.689, 11.365, 21.484], [-0.284, 7.923, 21.536], [4.007, 3.222, 21.351], [-2.66, 6.643, 21.571], [2.433, 5.93, 21.618]]}}], "run_times": ["structure search with the learned potential PET-MAD (192 atoms): 601 s on 16 vCPUs (Intel Xeon).", "r²SCAN relaxation in our DFT code (192 atoms): 851 s on 16 vCPUs (Intel Xeon).", "r²SCAN single point in our DFT code (192 atoms): 510 s on 16 vCPUs (AMD EPYC)."]}